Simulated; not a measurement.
{"property": "capture of carriers at a defect's level", "host": "wurtzite AlN", "formula": "AlN", "space_group": "P6_3mc", "defect": "B on a site of Al next to Mg on a site of Al", "symbol": "B_Al–Mg_Al", "level": "(+1/0)", "series": ["Capture at the levels of B_Al–Mg_Al in wurtzite AlN", "Capture at the (+1/0) level of B_Al in wurtzite AlN, alone and with a neighbouring defect", "Capture at the (+1/0) level of Mg_Al in wurtzite AlN, alone and with a neighbouring defect"], "method": "Every value is calculated by DFT, and not measured, in our plane-wave PAW DFT code. Each is under its method's name: the screened hybrid HSE06; DD-r²SCAN, which is r²SCAN with a share of 1/ε∞ = 0.236 of unscreened exact exchange; the middle-range hybrid HISS; or plain r²SCAN, whose gap is too narrow. The cell has 160 sites, on r²SCAN's lattice, with one mean-value k-point and smooth cutoffs centred on 480 eV (HSE06 and HISS) and 510 eV (DD-r²SCAN and r²SCAN). Each charge's start came from a search of many sites, shapes and spins in r²SCAN and HSE06, on an earlier build. HSE06 relaxed those starts. To find two states that a downhill path joins, one charge's structure is then given the other charge and relaxed. Each method relaxed both states at those spins, and followed each along the line through the minima, with closed shells kept unpolarised. Lower electronic states were searched for at both minima's structures, and not at the other points. The points take a looser SCF tolerance than the default, which moved a test's energy by under 0.2 meV. Where the carrier leaves its orbital on the defect, the difference of the two curves is extended as a straight line. Levels have Kumagai and Oba's correction (Phys. Rev. B 89, 195205), and count from that method's own band edges. The ions beyond the cell are added, as a second vibration that a point charge displaces, to the relaxation energies, Huang–Rhys factors, light, barriers and cross-sections. Cross-sections follow Alkauskas, Yan and Van de Walle (Phys. Rev. B 90, 075202), on each method's anharmonic curves. All take HSE06's electron–phonon coupling with the bands within 26 meV of the edge, uncorrected for the cell's charge, and a point charge's Sommerfeld factor at HSE06's harmonic mean mass. That analysis is by our own code. There is no spin–orbit coupling, dispersion term, vibrational entropy or narrowing of the gap by vibrations.", "lab_check": {"result": "This kind missed most of the marks that were set before it was compared with measurements. Only its levels passed. The figures are HSE06's, mostly for Si, Ge and GaN, and no gate oxide or silicon nitride was checked.", "levels": "Passed in HSE06 and DD-r²SCAN, and missed in the other two. 55 of 57 were found, and missed by 0.13 eV on average (10% of the gap), and by up to 0.67. DD-r²SCAN's missed by 0.13, HISS's by 0.18 and r²SCAN's by 0.28. Differences within a host missed by 0.14 eV, which is 90% of their mean size, though those over 0.2 eV had the right sign in 93% of pairs. The only three in oxides (Ga₂O₃ and ZnO) were all about 0.4 eV too shallow (34 to 71% of their depth). HSE06's gaps of GaN and AlN are 8% too narrow, and the other hybrids' 5 to 16% too wide. Oxides' gaps may be further off.", "relaxation_energies": "Missed. 20 were too large by 0.17 eV on average (53% of the measured mean), as an offset and not a factor, and the other hybrids' were larger still. In GaN about 0.07 eV of that comes from how the measured ones are defined. Changes within a host were good to 28%, and those over 0.1 eV had the right sign in 96% of pairs. Ten phonon energies were 37% too low, largely as they leave out the ions beyond the cell.", "light": "Missed. All 16 energies were too low, by 0.45 eV on average (17%; DD-r²SCAN's missed by 12% and HISS's by 11%) and by up to 1.3 in ZnO, though changes over 0.2 eV within a host all had the right sign. Ten widths in GaN were within 11% on average, but their order was unreliable.", "cross_sections": "Missed badly. 30 of 44 got a value. The 16 that release under three times their relaxation energy were off by a median factor of 10, and by up to 10⁵. The other 14 were off by a median factor of about 6,000, and by up to 10¹⁰ or more, nearly all too low, as were all 7 at attractive centres.", "barriers": "Missed. The cross-sections' own had a value for only 11, which missed by 0.02 eV on average, or as much as their size. Of the 16 classical barriers on the curves, 8 were under 0.1 eV, and the rest were 0.12 to 2.3 eV. So a high barrier or a small cross-section here doesn't show that the real capture is slow."}, "known_error": "A random sample, of 69 levels of 25 defects, was repeated in HSE06 in a cell about twice as large, at one k-point. In gaps over 2 eV the levels moved by 0.3% of the gap on average, the relaxation energies by 1.5% of their mean and the barriers by 5% of theirs. In narrower gaps those were 1.3%, 7% and 27%, the last mostly in a few cases. Cross-sections typically moved under twofold, but at worst by over 10⁵ (in Ge). By the later, fuller set of those repeats, about one in nine distances between the minima, and one in seven Huang–Rhys factors, moved by 10% or more. Searching 26 crossings in all coordinates changed their barriers by about 20% of their mean, and lowered 5 by over 0.1 eV. In a small cell, VASP's HSE06 repeated 172 sums of the two relaxation energies to 0.3% of their mean in the wider gaps, and to 0.5% in the narrower. In one more it ended in another electronic state, and was 55% higher. A barrier that rests on an extended curve is rough. Searching 61 defects again, with three times the random moves, found a lower state at 7 of their 183 stable charges (4%).", "definitions": "Q is the mass-weighted distance along the straight line from the higher charge's minimum (x = 0) to the lower's (x = 1). A charge's relaxation energy is its energy at the other's structure above its own minimum. Its phonon energy is from the cell's curvature along Q about that minimum, and its Huang–Rhys factor counts the phonons in its relaxation. A barrier on the curves is the least classical energy at which the two states meet, with the carrier at its band's edge. Tunnelling or a crossing off the line can make a real activation energy far lower, and a repulsive centre's field adds to it. Marcus's is (released − λ)²/4λ, for the mean relaxation energy λ, where the two are within twofold. A capture is inverted if it releases more than the final charge's relaxation energy. Light's energies are vertical ones, between the level and that band's edge. They're given where they lie in the gap and both charges keep the carrier on the defect, and don't show that it glows. A width is at half height, for a Gaussian. It takes one vibration along the line for all those in the cell, and so is narrower than they would give wherever soft and stiff ones both take part. A cross-section is for direct capture by many phonons alone, into one final structure, and is the coefficient over √(3kT/m), with the density-of-states mass. It leaves out capture through excited or hydrogen-like states, other vibrations, Auger capture and light, so a real one can be far larger. The carrier is taken to be in its band, though many oxides trap holes by themselves. A host's atom between the sites, with an empty site beside it, has sometimes just swung aside by about 1 Å, with its bonds whole. A small v is a vacancy.", "notes_with_values_in_HSE06_unless_they_name_another_method": ["Some of these results are doubtful; see the notes after them."], "band_gap_eV": {"HSE06": 5.59, "DD-r²SCAN": 6.65, "HISS": 6.62, "r²SCAN": 4.91}, "level_above_valence_band_eV": {"HSE06": 0.23, "DD-r²SCAN": 0.73, "HISS": 0.65, "r²SCAN": -0.15}, "distance_between_the_minima_u½Å": {"HSE06": 1.36, "DD-r²SCAN": 1.52, "HISS": 1.65, "r²SCAN": 0.87}, "longest_move_of_an_atom_Å": {"HSE06": 0.18, "DD-r²SCAN": 0.22, "HISS": 0.25, "r²SCAN": 0.1}, "part_of_each_relaxation_energy_from_ions_beyond_the_cell_eV": 0.2, "states": [{"charge": 1, "net_spin_μB": 2, "structure_in_HSE06": "One B lies 0.59 Å from a 4-fold site of Al, with 3 N at 1.48 to 1.53 Å. One Mg lies on a 4-fold site of Al, with 4 N at 1.99 to 2.35 Å. Those two atoms are 3.05 Å apart.", "relaxation_is_a_rough_one_from_an_extended_curve_in": "HSE06 and r²SCAN", "relaxation_energy_eV": {"HSE06": 0.62, "DD-r²SCAN": 0.76, "HISS": 0.89, "r²SCAN": 0.36}, "phonon_energy_meV": {"HSE06": 46, "DD-r²SCAN": 46, "HISS": 46, "r²SCAN": 40}, "Huang_Rhys_factor": {"HSE06": 11.0, "DD-r²SCAN": 14.0, "HISS": 17.0, "r²SCAN": 5.9}}, {"charge": 0, "net_spin_μB": 1, "structure_in_HSE06": "One B lies 0.57 Å from a 4-fold site of Al, with 3 N at 1.47 to 1.54 Å. One Mg lies on a 4-fold site of Al, with 4 N at 2.02 to 2.12 Å. Those two atoms are 3.18 Å apart.", "relaxation_energy_eV": {"HSE06": 0.89, "DD-r²SCAN": 1.04, "HISS": 1.14, "r²SCAN": 0.52}, "phonon_energy_meV": {"HSE06": 60, "DD-r²SCAN": 60, "HISS": 59, "r²SCAN": 62}, "Huang_Rhys_factor": {"HSE06": 13.0, "DD-r²SCAN": 16.0, "HISS": 18.0, "r²SCAN": 7.0}}], "electron_capture": {"reaction": "B_Al–Mg_Al(+1) + e⁻ → B_Al–Mg_Al(0)", "centre": "attractive", "energy_released_eV": {"HSE06": 5.36, "DD-r²SCAN": 5.91, "HISS": 5.97, "r²SCAN": 5.05}, "barrier_rests_on_an_extended_curve_in": "HSE06, DD-r²SCAN, HISS and r²SCAN", "barrier_on_the_curves_eV": {"HSE06": "over 2.5", "DD-r²SCAN": "over 2.5", "HISS": "over 2.5", "r²SCAN": "over 2.5"}, "Marcus's_barrier_eV": {"HSE06": "over 2.5", "DD-r²SCAN": "over 2.5", "HISS": "over 2.5", "r²SCAN": "over 2.5"}, "emitted_light_eV": {"HSE06": 4.47, "DD-r²SCAN": 4.87, "HISS": 4.83, "r²SCAN": 4.53}, "its_width_at_0_K_eV": {"HSE06": 0.6, "DD-r²SCAN": 0.62, "HISS": 0.63, "r²SCAN": 0.53}, "doubts_on_the_cross_section": "In HSE06 the capture releases over three times its relaxation energy, where one vibration gives far too little, and other routes usually take over. An attractive centre often captures much faster through its hydrogen-like states.", "direct_multiphonon_cross_section_at_300_K_cm²": {"HSE06": "under 1e-24", "DD-r²SCAN": "under 1e-24", "HISS": "under 1e-24", "r²SCAN": "under 1e-24"}, "in_HSE06": {"coupling_eV_per_u½Å": 0.02, "coupling_taken_at": "B_Al–Mg_Al(+1)", "Sommerfeld_factor_at_300_K": 11.0}}, "hole_capture": {"reaction": "B_Al–Mg_Al(0) + h⁺ → B_Al–Mg_Al(+1)", "centre": "neutral", "energy_released_eV": {"HSE06": 0.23, "DD-r²SCAN": 0.73, "HISS": 0.65, "r²SCAN": -0.15}, "barrier_on_the_curves_eV": {"HSE06": 0.08, "DD-r²SCAN": 0.0, "HISS": 0.02}, "Marcus's_barrier_eV": {"HSE06": 0.09, "DD-r²SCAN": 0.01, "HISS": 0.03, "r²SCAN": 0.2}, "absorbed_light_that_frees_the_carrier_eV": {"HSE06": 1.12, "DD-r²SCAN": 1.77, "HISS": 1.79, "r²SCAN": 0.38}, "doubts_on_the_cross_section": "A value over 2.7e-14 cm² passes what s-wave scattering allows at 300 K, so it only shows that the capture is very fast.", "direct_multiphonon_cross_section_at_300_K_cm²": {"HSE06": 6.7e-15, "DD-r²SCAN": 1e-13, "HISS": 5.3e-14, "r²SCAN": 1.1e-17}, "its_range_among_the_hybrids_in_decades": 1.2, "in_HSE06": {"coupling_eV_per_u½Å": 0.11, "coupling_taken_at": "B_Al–Mg_Al(+1)", "Sommerfeld_factor_at_300_K": 1.0, "coefficient_at_300_K_cm³_per_s": 6.2e-08, "cross_section_cm²": {"150 K": 7.4e-15, "450 K": 7.2e-15}, "its_activation_energy_near_300_K_eV": 0.0}}, "agreement_between_methods": {"the_level_lies": {"in the gap's lower half": "HSE06, DD-r²SCAN and HISS", "outside the gap": "r²SCAN"}, "the_lower_barrier_on_the_curves_is": {"the hole's": "HSE06, DD-r²SCAN, HISS and r²SCAN"}, "the_electron's_capture_is": {"inverted": "HSE06, DD-r²SCAN, HISS and r²SCAN"}, "the_hole's_capture_is": {"not inverted": "HSE06, DD-r²SCAN, HISS and r²SCAN"}, "range_of_λ_among_the_hybrids_as_percent_of_its_mean": 29}, "atoms_in_HSE06": {"orbital_that_takes_the_carrier": "By Löwdin's projections at x = 0.5 and one k-point, which can make like atoms differ, it has 53% on N6 (mostly p), 7% on N4 (mostly p), 7% on N5 (mostly p), 6% on N7 (mostly p) and 5% on N8 (mostly p), and 6% on the half of the atoms that is furthest from the defect.", "bonds_and_near_distances_that_change_most_Å_from_+1_to_0": ["N6–Mg1 2.355 → 2.073", "N1–Mg1 2.047 → 2.124", "Al1–N6 1.913 → 1.843", "Al2–N6 1.911 → 1.858", "N6–Al3 1.910 → 1.857", "N5–Mg1 1.988 → 2.019"], "columns": "atom | place at x = 0, in Å from the defect's middle | move to x = 1, in Å | moments at x = 0 and 1, in μB | Bader charges likewise", "nearest_atoms": ["B1 | -0.98 0.57 -1.02 | 0.01 -0.01 0.01 | 0.01 0.01 | 2.23 2.23", "Mg1 | 0.98 -0.57 1.02 | 0.03 -0.02 0.18 | 0.04 0.00 | 1.69 1.69", "N1 | -0.71 0.42 0.42 | 0.02 -0.01 0.00 | 0.03 0.02 | -2.40 -2.39", "N2 | -1.91 -0.44 -1.70 | 0.00 0.00 0.00 | 0.01 0.01 | -2.41 -2.41", "N3 | -0.58 1.88 -1.70 | 0.00 0.00 0.00 | 0.01 0.01 | -2.41 -2.41", "N4 | 2.71 0.36 0.70 | 0.01 0.00 -0.03 | 0.04 0.00 | -2.43 -2.46", "N5 | 1.05 -2.53 0.70 | 0.01 -0.01 -0.03 | 0.04 0.00 | -2.43 -2.46", "N6 | 1.05 -0.61 3.37 | -0.02 0.01 -0.10 | 0.60 0.00 | -1.89 -2.46", "Al1 | -0.56 0.33 3.81 | 0.07 -0.04 0.00 | 0.02 0.00 | 2.48 2.48", "Al2 | 1.06 -2.48 3.79 | -0.01 0.09 -0.01 | 0.02 0.00 | 2.48 2.48", "Al3 | 2.67 0.32 3.79 | -0.08 -0.04 -0.01 | 0.02 0.00 | 2.48 2.48", "N7 | -0.50 0.29 5.69 | -0.02 0.01 0.02 | 0.05 0.00 | -2.44 -2.49", "N8 | 1.05 -2.40 5.68 | 0.00 -0.01 0.01 | 0.04 0.00 | -2.45 -2.48", "N9 | 2.61 0.28 5.69 | 0.01 0.00 0.01 | 0.04 0.00 | -2.45 -2.48"]}, "curves_in_HSE06": {"columns": "x | Q in u½Å | the cell's energy in eV above its own minimum, of B_Al–Mg_Al(+1) | of B_Al–Mg_Al(0). Brackets mark a point that the curve leaves out, as one charge's electrons are changing their state there or before it, and a dash one that wasn't obtained.", "points": ["-2.37 | -3.23 | 2.595 | –", "-1.73 | -2.36 | 1.395 | –", "-1.13 | -1.54 | 0.599 | (2.063)", "-0.56 | -0.76 | 0.146 | 1.581", "0.00 | 0.00 | 0.000 | 0.694", "0.25 | 0.34 | 0.028 | 0.403", "0.50 | 0.68 | 0.110 | 0.185", "0.75 | 1.02 | 0.236 | 0.048", "1.00 | 1.36 | (0.386) | 0.000", "1.43 | 1.94 | (0.626) | 0.160", "1.82 | 2.47 | – | 0.631", "2.19 | 2.97 | – | 1.438", "2.54 | 3.45 | – | 2.649"]}, "host_crystal": {"primitive_cell_Å": ["3.1071 0.0000 0.0000", "-1.5536 2.6908 0.0000", "0.0000 0.0000 4.9789"], "supercell_matrix": [[-4, 0, 0], [1, -2, 2], [2, 5, 0]], "nearest_image_Å": 12.4, "means_over_directions_in_r²SCAN": {"optical_permittivity": 4.24, "static_permittivity": 8.23, "mean_longitudinal_optical_phonon_meV": 113}, "masses_of_one_band_and_valley_in_HSE06": {"electron": {"density_of_states": 0.3, "harmonic_mean": 0.3}, "hole": {"density_of_states": 1.6, "harmonic_mean": 0.64}}}, "notes_on_the_results": {"notes_with_values_in_HSE06_unless_they_name_another_method": ["In r²SCAN the level lies outside the gap, so one of the two charges would give up its carrier to a band."]}, "run_times": ["HSE06 relaxation and search for lower electronic states in our DFT code, 3 runs (160 atoms): 18 to 25 s each on one H100.", "HSE06 in our DFT code: both charges' relaxations, the points of both curves, and the searches for lower electronic states (160 atoms): 133 s on one H100.", "HSE06 relaxation of the perfect supercell, and band edges in the primitive cell, in our DFT code (160 atoms): 16 s on one H200.", "HSE06 electron–phonon couplings with the band edges in our DFT code (160 atoms): 120 s on one H100.", "DD-r²SCAN in our DFT code: both charges' relaxations, the points of both curves, and the searches for lower electronic states (160 atoms): 170 s on one H100.", "DD-r²SCAN relaxation of the perfect supercell, and band edges in the primitive cell, in our DFT code (160 atoms): 17 s on one H200.", "HISS in our DFT code: both charges' relaxations, the points of both curves, and the searches for lower electronic states (160 atoms): 235 s on one H100.", "HISS relaxation of the perfect supercell, and band edges in the primitive cell, in our DFT code (160 atoms): 34 s on one H200.", "r²SCAN in our DFT code: both charges' relaxations, the points of both curves, and the searches for lower electronic states (160 atoms): 529 s on 32 vCPUs (Intel Xeon 6975P-C).", "r²SCAN relaxation of the perfect supercell, and band edges in the primitive cell, in our DFT code (160 atoms): 12 s on one H200."]}